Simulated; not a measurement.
{"formula": "NaCuF4", "space_group": "P2_1/c", "property": "effective masses", "method": {"name": "r²SCAN without spin–orbit coupling or phonons, as the bare bands' conductivity masses, averaged over each edge's carriers at 300 K", "program": "The DFT code and BoltzTraP2 26.3.1"}, "notes": ["A carrier's mass is the harmonic mean over directions.", "The distance to the next band is the least at one k-point, among the states within 0.1 eV of the edge.", "Coordinates of k are in the reciprocal axes of the conventional cell.", "The remaining notes are on the crystal's structure and ground state.", "In our tests on oxides and fluorides of Cu or Ag that is beyond divalent, the gap in r²SCAN was typically 45 to 65% narrower than HSE06's, which may itself be too wide."], "caution": "Some of these results are doubtful; see the notes after them.", "values": {"electron_mass_mₑ": 12, "electron_masses_by_direction_mₑ": {"at 14° from [101]": 7.5, "along b": 13, "at 8° from [10−1]": 21}, "electron_density_of_states_mass_mₑ": 18, "effective_density_of_conduction_states_at_300_K_per_cm3": 1.9e+21, "conduction_bottom_at": "near k = (0.3, 0, 0.4)", "distance_to_the_next_conduction_band_eV": 0.0, "hole_mass_mₑ": 4.2, "hole_masses_by_direction_mₑ": {"along c": 2.3, "along b": 5.2, "normal to the bc plane": 12}, "hole_density_of_states_mass_mₑ": 4.6, "effective_density_of_valence_states_at_300_K_per_cm3": 2.5e+20, "valence_top_at": "Γ", "distance_to_the_next_valence_band_eV": 0.24}, "structure": {"cell": {"a": 5.12, "b": 5.195, "c": 5.674, "beta": 104.1}, "sites": [["Na", "2a", 0, 0, 0], ["Cu", "2d", 0.5, 0, 0.5], ["F", "4e", 0.1909, 0.1547, 0.3843], ["F", "4e", 0.3639, 0.7254, 0.3293]], "relaxed_in": "r²SCAN", "starting_structure": "a calculated one from the Alexandria database"}, "ground_state": {"method": "r²SCAN", "program": "dft", "energy_above_hull_meV_per_atom": 38, "magnetic_order": "none"}, "notes_on_the_results": {"notes": ["The gap of these bands, 1.51 eV, is well under HSE06's with spin–orbit coupling, 3.71, but HSE06 can overstate the gaps of such compounds, so either may be the nearer.", "The remaining notes are on the crystal's structure and ground state.", "The crystal lies 38 meV per atom above another structure of this formula, one from our own calculations in space group Cmc2_1."], "on_the_method": {"known_error": "We have no test on bands as narrow as its electrons' and holes', whose masses depend strongly on the functional, and whose real carriers often hop as small polarons."}}, "run_times": {"this_property": ["r²SCAN single point with band energies, 4 runs (12 atoms, 60 k-points): from 8 s (bands at 116 k-points) to 15 s (bands at 320 k-points) on 16 vCPUs, summing to 42 s.", "r²SCAN single point with band energies, 2 runs (12 atoms, 60 k-points): 7 s (bands at 42 k-points) and 12 s (bands at 1 k-point) on 4 vCPUs.", "BoltzTraP2, band interpolation and Boltzmann transport (12 atoms, 6 bands, 412 irreducible k-points): 9 s on 4 vCPUs (AMD EPYC).", "Together these used 13 vCPU-minutes."]}}